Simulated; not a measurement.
{"formula": "AgF", "space_group": "Fm-3m", "property": "relaxed structure and ground state", "method": {"name": "RPBE", "program": "dft", "in_general": "The crystal is relaxed with density functional theory in a plane-wave PAW code, using RPBE, a GGA functional, with spin. DFT starts from a learned potential's guess (PET-MAD or PET-OMat) where that lies near the starting structure, and from the starting structure too where the guess goes far. A few collinear magnetic orders are tried wherever a moment survives, and the relaxation keeps the starting symmetry unless such an order lowers it. All this is at 0 K, for perfectly ordered crystals, without zero-point energy, spin–orbit coupling, a Hubbard U or long-range dispersion forces."}, "structure": {"cell": {"a": 5.165}, "sites": [["Ag", "4a", 0, 0, 0], ["F", "4b", 0.5, 0.5, 0.5]], "relaxed_in": "RPBE", "starting_structure": "a measured one from the Crystallography Open Database", "before_relaxation": {"space_group": "Fm-3m", "cell": {"a": 4.92}, "sites": [["Ag", "4a", 0, 0, 0], ["F", "4b", 0.5, 0.5, 0.5]]}}, "values": {"volume_Å3_per_atom": 17.23, "density_g_per_cm3": 6.11, "formation_energy_eV_per_atom": -0.929, "band_gap_eV": 0.07, "least_direct_gap_eV": 1.29, "magnetic_order": "none"}, "measured": ["Measured at an unlisted temperature: a = 4.920 Å (Wyckoff, Crystal Structures, volume 1, 1963; COD 9008598). The relaxed volume is 15.7% larger."], "notes_on_the_results": {"notes": ["Relaxed AgF: space group Fm-3m, 2 atoms in the primitive cell, 17.23 Å³ per atom, 6.11 g/cm³", "Neighbours: Ag has 6 F at 2.58 Å [AgF₆ octahedron]. F has 6 Ag at 2.58 Å. The shortest Ag–Ag distance is 3.65 Å.", "Formation energy: −0.929 eV per atom, from fcc Ag (space group Fm-3m) and F₂ molecules.", "Magnetism: no moments. No lower state came from starting with parallel or opposed spins.", "Band gap (RPBE): 0.07 eV, indirect, from L to Γ. The least direct gap is 1.29 eV, at Γ."]}, "run_times": {"this_calculation": ["RPBE single point, 6 runs: from 1 s (2 atoms, 8×8×8 k-mesh, light settings) to 7 s (4 atoms, 256 k-points, spin-polarised, light settings) on 4 vCPUs (Intel Xeon), summing to 19 s.", "RPBE relaxation, 3 runs (2 atoms): from 5 s (14×14×14 k-mesh, 2 steps) to 8 s (14×14×14 k-mesh, 7 steps) on 4 vCPUs (Intel Xeon), summing to 19 s.", "RPBE single point with band energies, 2 runs (2 atoms, 11×11×11 k-mesh): 1 s (bands at 5 k-points) and 2 s (bands at 199 k-points) on 4 vCPUs (Intel Xeon).", "Together these used 2.7 vCPU-minutes."]}}